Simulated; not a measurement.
{"formula": "Bi2MnSbO8", "space_group": "Cmmm", "property": "Bader charges", "method": {"name": "r²SCAN+U (U = 1.7 eV on Mn), with Bader's analysis of the density", "program": "our DFT code", "known_error": "In our tests on over 100 crystals, our DFT code's and VASP's mean charges of an element differed by 0.01 e in the median, and by about 0.3 e at most, in perchlorates, where our DFT code's match a calculation with all the electrons."}, "notes": ["Sites are numbered by element in the order of the structure's list, and are given only where an element's atoms differ by 0.05 e or more.", "A Bader charge is not an oxidation state: in a salt it's usually smaller, and in an alloy it also counts how the atoms share the space.", "Our own script averages the atoms' charges, and gives any maximum of the density on a bond between two like atoms of a non-metal or metalloid to those atoms.", "Electrons between the atoms, as in an electride, count as an atom's unless the density has a maximum there.", "The values leave out spin–orbit coupling.", "The remaining notes are on the crystal's structure and ground state.", "r²SCAN+U can choose the wrong magnetic order, or give one to a crystal that really has none."], "caution": "The crystal's structure or ground state is in some doubt; see the notes after the results.", "values": {"mean_charges_e": {"Bi": 2.33, "Mn": 1.82, "Sb": 3.03, "O": -1.19}, "charges_of_unlike_sites_e": {"O1": -1.12, "O2": -1.21, "O3": -1.21}, "mean_basin_volumes_Å3": {"Bi": 14.6, "Mn": 9.1, "Sb": 9.4, "O": 13.7}}, "structure": {"cell": {"a": 6.778, "b": 6.911, "c": 6.72}, "sites": [["Bi", "4k", 0, 0, 0.2461], ["Mn", "2b", 0.5, 0, 0], ["Sb", "2c", 0.5, 0, 0.5], ["O", "4g", 0.2146, 0, 0], ["O", "4h", 0.2066, 0, 0.5], ["O", "8n", 0, 0.3182, 0.266]], "relaxed_in": "r²SCAN+U (U = 1.7 eV on Mn)", "starting_structure": "a calculated one from the Alexandria database"}, "ground_state": {"method": "r²SCAN+U", "program": "our DFT code", "energy_above_hull_meV_per_atom": 156, "magnetic_order": "antiferromagnetic", "kind_of_order_is_decided_in_this_method": false}, "notes_on_the_results": {"notes": ["The remaining notes are on the crystal's structure and ground state.", "The crystal comes out as a metal with its U, which suits insulators: a U favours moments, and an order of charges or orbitals that would open a gap can be missed."]}, "run_times": {"this_property": ["Our DFT code, r²SCAN+U single point with Bader charges (24 atoms, 300 k-points, spin-polarised): 49 s on 16 vCPUs (AMD EPYC)."]}}